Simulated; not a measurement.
{"formula": "Ru3ZnAl4", "space_group": "P4/mmm", "property": "optical response and colour of a metal", "method": {"name": "r²SCAN", "program": "dft", "known_error": "In our tests on 21 metals, its reflectance near 633 nm missed the measured one by 4 percentage points in the median, but by 19 to 28 in copper, TiN and AuAl₂, and in an earlier test by 38 in VN."}, "notes": ["The spectrum is that of independent particles, without local fields or spin–orbit coupling. The free electrons' damping isn't calculated, but taken as 0.1 eV. The transitions between bands are smeared by 0.1 eV, and their lifetimes, which would smooth peaks and dips, are left out.", "A reflectance is a flat surface's at normal incidence, and the colour is that of its mirror reflection in daylight. They and ε are means over polarisations. The film is free-standing and has that mean ε, and the sunlight is AM1.5G. The sphere is far smaller than the wavelength, and a value for a range is a mean over photon energy.", "The lowest plasmon is taken as the first energy at which ε₁ rises through zero with an ε₂ under 2, or under 5 if that zero is sharp. The strongest peak of energy loss can lie far higher. Over 8 eV ε₁ often grazes zero, so the plasmon can be many eV wide, and another zero could have counted. Its energy hasn't been tested against measurement."], "structure": {"cell": {"a": 4.234, "c": 6.028}, "sites": [["Ru", "1a", 0, 0, 0], ["Ru", "1b", 0, 0, 0.5], ["Ru", "1c", 0.5, 0.5, 0], ["Zn", "1d", 0.5, 0.5, 0.5], ["Al", "4i", 0, 0.5, 0.2334]], "relaxed_in": "r²SCAN", "starting_structure": "a calculated one from the Alexandria database"}, "values": {"unscreened_plasma_energy_of_free_electrons_eV": 4.55, "least_unscreened_plasma_energy_over_polarisations_eV": 3.52, "polarisation_of_plasmon_and_onset": "across c", "lowest_plasmon_eV": 21.83, "interband_onset_eV": null, "reflectance_percent": {"450 nm": 43, "550 nm": 52, "633 nm": 50, "650 nm": 50}, "permittivity_at_633_nm": {"ε1": 0.74, "ε2": 17}, "interband_ε2": {"0.5 eV": 59, "0.75 eV": 44, "1 eV": 33, "1.25 eV": 21, "1.5 eV": 15, "2 eV": 17, "3 eV": 9.5, "5 eV": 8.0}, "colour_CIELAB": {"L*": 76, "a*": -2, "b*": 9, "C*": 9}, "sunlight_absorbed_by_an_opaque_piece_percent": 43, "daylight_through_a_10_nm_film_percent": 30, "width_of_hyperbolic_range_eV": 0.0, "absorption_of_a_small_sphere_in_water_um2_per_um3": {"400 to 700 nm": 20, "700 to 1350 nm": 7.1}, "mean_interband_ε2_from_800_to_2500_nm": 33}, "ground_state": {"method": "r²SCAN", "program": "dft", "energy_above_hull_meV_per_atom": 54, "magnetic_order": "none"}, "notes_on_the_results": {"notes": ["The free electrons' plasma energy is 4.55 eV (5.0 across c and 3.5 along c). The plasmon is given for light polarised across c, where the crystal conducts best. That polarisation's ε₁ first rises through zero at 1.80 eV, but with an ε₂ of 15 that is too damped to count as a plasmon. The lowest zero that is sharp, or has little loss, is the plasmon at 21.83 eV.", "Up to 8 eV, the mean ε₂ of the transitions between bands has a local peak of 11 at 7.4 eV. For light polarised across c, the ε₂ of the transitions between bands is already over 1 at 0.3 eV, the lowest energy that is looked at, so no onset is given. A clear window, in which it stays under 1 just above the plasmon, is looked for only where the plasmon lies under 5 eV.", "The absorption of a small sphere of it in water has no strong, clear peak between 0.5 and 5 eV. The sphere's plasmon needs ε₁ near −3.5 and a small ε₂.", "From 2.49 eV to 2.86 eV, ε₁ is negative for one polarisation and positive for another, and that is the widest of several such stretches. But to count as hyperbolic it has to be larger in size than ε₂ in both, and no such range is 0.05 eV wide. Within that stretch it comes nearest at 2.78 eV, where ε is 0.69 + 9.9i across c and −0.74 + 11i along c."]}, "run_times": {"this_property": ["r²SCAN single point with independent-particle optics (8 atoms, 500 k-points, 88 bands, k·p interpolation between the k-points): 35 s on 4 vCPUs (AMD EPYC)."]}}